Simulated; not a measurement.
{"formula": "Sr2CuIrO6", "space_group": "I4/m", "property": "Mössbauer parameters", "of": {"nucleus": "193Ir"}, "method": {"name": "r²SCAN", "program": "dft", "known_error": "These runs use the DFT code's usual PAW data, as the ground state did."}, "notes": ["The hyperfine field rests on the calculated magnetic order, leaves out its orbital and dipolar parts, which can be as large, and isn't given as a value. It has hardly been tested at this nucleus, and may be several times off.", "Spin–orbit coupling is left out, which can move the gradients at and beside Ir. In our tests it moved some heavy elements' by next to nothing, and Bi's in Bi₂Se₃ by over half.", "The gradients are those of the magnetic state, whose order, uneven filling of the orbitals or slight distortion can give a site a gradient or an asymmetry that the structure's symmetry forbids.", "The gradient at Ir depends on how its open d shell is filled, which spin–orbit coupling, left out here, can change. In our tests on four salts of Fe with nearly degenerate d orbitals, the splittings were mostly 1.6 to 3 times too large.", "The remaining notes are on the crystal's structure and ground state.", "The magnetic orders were compared without spin–orbit coupling, which is strong on Ir, and can change which is lowest.", "r²SCAN+U can choose the wrong magnetic order, or give one to a crystal that really has none.", "Where Cu is beyond divalent, the gap and the moments can be false: r²SCAN with a U gave both to LaCuO₃, whose films are paramagnetic metals (Wang et al., arXiv:2504.07369, 2025)."], "caution": "The crystal's structure or ground state is in some doubt; see the notes after the results.", "structure": {"cell": {"a": 5.373, "c": 8.52}, "sites": [["Sr", "4d", 0, 0.5, 0.25], ["Cu", "2a", 0, 0, 0], ["Ir", "2b", 0, 0, 0.5], ["O", "4e", 0, 0, 0.2731], ["O", "8h", 0.1978, 0.3065, 0]], "relaxed_in": "r²SCAN+U (U = 3 eV on Cu)", "starting_structure": "a calculated one, made by putting other elements into a structure from the Materials Project or the Crystallography Open Database and relaxing it with the learned potential PET-OMat"}, "values": {"sites": {"Ir": {"isomer_shift_mm_per_s": 0.78, "quadrupole_splitting_mm_per_s": -1.09, "Vzz_1e21_V_per_m2": -7.04, "asymmetry": 0.12, "Vzz_axis": "along c (towards a neighbouring O)", "contact_hyperfine_field_T": null}}}, "ground_state": {"method": "r²SCAN+U", "program": "dft", "energy_above_hull_meV_per_atom": 0, "magnetic_order": "antiferromagnetic"}, "notes_on_the_results": {"notes": ["The parameters are for atoms at rest. Velocities are for the γ ray of 73 keV. They are calculated without the U, on the structure and in the magnetic order that r²SCAN+U gave. The splitting has the sign of eQVzz, for the ground level's tabulated quadrupole moment Q of +751 mb (Stone, IAEA, INDC(NDS)-0833, 2021).", "At Ir the calculation gives a contact hyperfine field of size 84.9 T.", "By Löwdin's projections in the DFT code, Ir's d orbitals hold 6.58 electrons, and dxy + dx²−y² − (dxz + dyz)/2 − dz² is −0.01, with z along the axis of Vzz. These counts move charge from anions to cations, so they compare only between sites with like neighbours, and to about 0.03 electron. A positive imbalance makes Vzz more positive, but uneven p orbitals, which aren't counted, often outweigh it.", "The isomer shift is against Ir metal, from the density at the nucleus by a straight line that is fitted to the measured shifts of 7 sites. So few sites make the known error itself unsure, and five of them are complex ions, which we calculated in salts of our own choice.", "The remaining notes are on the crystal's structure and ground state.", "In its magnetic order, a distortion shifts atoms by up to 0.03 Å, which is averaged out in the structure that is given.", "The electrons with a U may settle in several states, and this is the lowest that a search found in this cell.", "The crystal has moments on Ir, which has no U, and in our tests on such compounds the gap in r²SCAN+U was typically a third of HSE06's."]}, "run_times": {"this_property": ["r²SCAN single point with electric field gradients (20 atoms, 168 k-points, spin-polarised): 39 s on 16 vCPUs (Intel Xeon).", "r²SCAN single point, 3 runs (20 atoms, spin-polarised): from 35 s (48 k-points) to 2.0 min (168 k-points) on 16 vCPUs (AMD EPYC), summing to 4.1 min.", "Together these used 76 vCPU-minutes."]}}